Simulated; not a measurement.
{"formula": "LiNdGeO4", "space_group": "Pbcn", "property": "large polarons", "method": {"name": "r²SCAN, by Fröhlich's model and Feynman's solution of it, from the band masses, the Born charges and the vibrations at Γ", "program": "our DFT code", "known_error": "In our tests on six simple semiconductors and halides, the electrons' coupling lay within 20% of the value that follows from measurements in five (listed by Devreese, arXiv:cond-mat/0004497) and was half of it in CuCl (whose measured phonon we took from memory), and holes, edges of d or f bands and compounds of Pb, Bi or Po weren't tested; none of those tests used our PAW files with 4f in the core."}, "notes": ["With 4f held in the core, the band edges are those of the other electrons, and the real crystal may have a 4f level between them.", "Masses are in electron masses, at the polar phonons' energy from each band edge, and α is the Fröhlich coupling. The model leaves out short-range forces, which can trap a carrier whatever its α.", "The remaining notes are on the crystal's structure and ground state.", "Nd is calculated as trivalent, with its 4f electrons held in the core, so their moment and levels are left out. Its PAW file is pslibrary's, regenerated with an added f projector that was set by agreement with VASP.", "The gap in r²SCAN is usually too narrow, but the 4f levels that are left out, above all Pr's and Tb's, can really lie inside a wide gap, and make the real one narrower still."], "caution": "Some of these results are doubtful; see the notes after them.", "structure": {"cell": {"a": 5.105, "b": 11.95, "c": 5.403}, "sites": [["Li", "4c", 0, 0.2334, 0.25], ["Nd", "4c", 0, 0.887, 0.25], ["Ge", "4c", 0, 0.611, 0.25], ["O", "8d", 0.1755, 0.2973, 0.5473], ["O", "8d", 0.2506, 0.0431, 0.4136]], "relaxed_in": "r²SCAN", "starting_structure": "a measured one from the Crystallography Open Database"}, "values": {"electron_frohlich_coupling": 2.08, "electron_polaron_binding_meV": 132, "electron_polaron_mass_m_e": 0.71, "hole_frohlich_coupling": 6.22, "hole_polaron_binding_meV": null, "hole_polaron_mass_m_e": null, "mean_longitudinal_polar_phonon_meV": 62}, "ground_state": {"method": "r²SCAN", "program": "our DFT code", "energy_above_hull_meV_per_atom": 0, "magnetic_order_without_4f_moments": "none"}, "notes_on_the_results": {"notes": ["ε∞ is 3.69 and ε₀ is 13.5, and 1/ε∞ − 1/ε₀, as a mean over directions, is 0.197. The longitudinal polar modes that screen most lie between 30 and 101 meV. One mean stands for them only roughly.", "Electrons, at Γ: the conductivity mass is 0.48, and α uses ⟨√m⟩² = 0.48. Summed over the polar modes, α is 2.08, and with a mean phonon of 62 meV the length √(ħ/2mω) is 11.4 Å. The polaron is bound by 132 meV, and its mass is 0.71.", "Holes, at Γ: the conductivity mass is 3.5, and α uses ⟨√m⟩² = 4.3. Summed over the polar modes, α is 6.22, and with a mean phonon of 62 meV the length √(ħ/2mω) is 3.8 Å. The polaron is bound by 436 meV, and its mass is 160. With the band's anisotropy, the coupling is taken to add to the polaron's mass as α = 8.56 would in a round band. By direction and band, the masses run from about 1.7 to 21 or more, so one mass stands for them only roughly. The polaron's binding and mass count as no value, since so strongly coupled a carrier may well trap itself and hop, which a large polaron's model doesn't describe."]}, "run_times": {"this_property": ["Our DFT code, r²SCAN DFPT Γ-point phonons, permittivity and Born charges with their ground state (28 atoms, 36 k-points, 144-point k-mesh for the field's response in a reduced basis): 1.7 min on one H100 GPU.", "Our DFT code, r²SCAN single point with band energies (28 atoms, 36 k-points, bands at 56 k-points): 12 s on 16 vCPUs (AMD EPYC).", "Together these used 3.2 vCPU-minutes and 1.7 min of an H100."]}}